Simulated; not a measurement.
{"formula": "CaSiO3", "space_group": "P-1", "property": "electronic permittivity and Born charges", "method": {"name": "HSE06 perturbation theory, with the ions held, on the structure from r²SCAN", "program": "dft", "known_error": "In our tests of HSE06 on 19 crystals without moments, the electronic permittivity was typically 2% from the measured one, and at worst 35% too low."}, "notes": ["The indices and the reflectance, at normal incidence, hold well below the gap and above the vibrations, and the polarisability is by Clausius and Mossotti's relation. A single permittivity is a mean over directions, and the single index and the reflectance follow from the mean electronic permittivity. The principal indices are listed lowest first, and the birefringence is their spread.", "Tensors have x along a and y in the plane of a and b, and a Born tensor is that of the atom at its site's listed position, with a row for each direction of the field. An element's sites are numbered in the structure's order.", "The structure's stability wasn't tested in HSE06.", "The remaining notes are on the crystal's structure and ground state.", "A real form can lie above another if it is made at high pressure or temperature. DFT can also misrank two forms, as r²SCAN puts rutile above anatase, and hcp Co above bcc.", "The gap in r²SCAN is typically 20 to 30% too narrow, by our tests."], "structure": {"cell": {"a": 6.653, "b": 6.696, "c": 9.276, "alpha": 69.73, "beta": 83.48, "gamma": 75.99}, "sites": [["Ca", "2i", 0.0741, 0.4214, 0.3354], ["Ca", "2i", 0.238, 0.2554, 0.0005], ["Ca", "2i", 0.41, 0.7677, 0.3524], ["Si", "2i", 0.0428, 0.0219, 0.6988], ["Si", "2i", 0.2704, 0.7736, 0.9845], ["Si", "2i", 0.3927, 0.661, 0.7062], ["O", "2i", 0.0431, 0.7305, 0.4035], ["O", "2i", 0.1281, 0.6001, 0.0603], ["O", "2i", 0.1364, 0.0044, 0.8628], ["O", "2i", 0.1399, 0.1106, 0.264], ["O", "2i", 0.2449, 0.9012, 0.6135], ["O", "2i", 0.2677, 0.471, 0.7431], ["O", "2i", 0.386, 0.8432, 0.0946], ["O", "2i", 0.4127, 0.3831, 0.4058], ["O", "2i", 0.4534, 0.6898, 0.8648]], "relaxed_in": "r²SCAN", "starting_structure": "a measured one from the Crystallography Open Database"}, "values": {"electronic_permittivity": 2.71, "refractive_index": 1.65, "principal_refractive_indices": [1.629, 1.651, 1.661], "birefringence": 0.032, "reflectance_below_the_gap": 0.06, "electronic_polarisability_Å3_per_formula_unit": 5.44, "electronic_permittivity_tensor": [[2.69, -0.05, 0.02], [-0.05, 2.73, 0], [0.02, 0, 2.72]], "born_charges_e": [{"site": "Ca1", "mean": 2.42, "tensor": [[2.47, 0.14, 0.05], [0.16, 2.4, 0.04], [-0.02, 0.03, 2.4]]}, {"site": "Ca2", "mean": 2.4, "tensor": [[2.48, 0.04, -0.18], [0.04, 2.46, -0.15], [-0.08, -0.08, 2.26]]}, {"site": "Ca3", "mean": 2.41, "tensor": [[2.24, -0.31, 0.14], [-0.28, 2.35, 0.08], [0.13, 0.05, 2.66]]}, {"site": "Si1", "mean": 3.0, "tensor": [[2.94, -0.18, 0.16], [-0.37, 3.06, -0.13], [0.22, -0.16, 2.99]]}, {"site": "Si2", "mean": 2.98, "tensor": [[2.92, 0, 0.16], [-0.02, 2.94, 0.12], [0.04, 0.03, 3.08]]}, {"site": "Si3", "mean": 2.93, "tensor": [[2.76, -0.29, -0.02], [-0.19, 3.09, 0.17], [-0.05, 0.22, 2.93]]}, {"site": "O1", "mean": -1.82, "tensor": [[-1.51, 0.05, 0.03], [0.07, -2.1, 0.32], [0.03, 0.33, -1.85]]}, {"site": "O2", "mean": -1.78, "tensor": [[-1.89, -0.21, 0.19], [-0.21, -1.77, 0.15], [0.25, 0.2, -1.68]]}, {"site": "O3", "mean": -1.78, "tensor": [[-1.53, 0.13, -0.61], [0.12, -1.67, 0.13], [-0.58, 0.13, -2.14]]}, {"site": "O4", "mean": -1.82, "tensor": [[-1.9, -0.22, 0.17], [-0.1, -1.94, 0.1], [0.12, 0.09, -1.62]]}, {"site": "O5", "mean": -1.76, "tensor": [[-1.63, 0.68, 0], [0.71, -2.09, -0.01], [0.06, 0, -1.55]]}, {"site": "O6", "mean": -1.8, "tensor": [[-1.98, -0.08, 0.12], [-0.19, -1.77, 0.16], [0.1, 0.13, -1.64]]}, {"site": "O7", "mean": -1.82, "tensor": [[-1.77, -0.11, -0.27], [-0.11, -1.73, -0.2], [-0.31, -0.24, -1.95]]}, {"site": "O8", "mean": -1.8, "tensor": [[-1.98, 0.24, 0.11], [0.2, -1.6, -0.16], [0.13, -0.14, -1.82]]}, {"site": "O9", "mean": -1.77, "tensor": [[-1.6, 0.11, -0.06], [0.15, -1.63, -0.62], [-0.03, -0.59, -2.08]]}]}, "measured": ["Measured: refractive index 1.63 (wollastonite, triclinic, at 589 nm, mean index).", "Measured: refractive index 1.635 (wollastonite, single crystal, at 589 nm, mean index of biaxial crystal).", "Measured: refractive index 1.632 (wollastonite, at 589 nm, single listed value).", "Measured: size of the birefringence 0.0135 (wollastonite, single crystal, average value for the natural mineral).", "Measured: size of the birefringence 0.014 (wollastonite, single crystal, at 589 nm)."], "ground_state": {"method": "r²SCAN", "program": "dft", "energy_above_hull_meV_per_atom": 14, "magnetic_order": "none"}, "notes_on_the_results": {"notes": ["The remaining notes are on the crystal's structure and ground state.", "The crystal lies 14 meV per atom above another structure of this formula, a measured one (COD 9005777) in space group P-1 too but with its atoms arranged differently."]}, "run_times": {"this_property": ["HSE06 single point (30 atoms, 12 k-points): 84 s on 16 vCPUs (Intel Xeon).", "HSE06 DFPT permittivity and Born charges with their ground state (30 atoms, 12 k-points): 21 min on 16 vCPUs (Intel Xeon).", "Together these used 6.0 vCPU-hours."]}}